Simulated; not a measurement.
{"formula": "Tl3Cu2CdF9", "space_group": "C2", "property": "altermagnetism and spin splitting", "method": {"name": "r²SCAN+U (U = 3 eV on Cu)", "program": "dft", "known_error": "Its classing of a given order agreed with a second analysis for all 137 antiferromagnets in our tests, so it is as sure as the calculated order and structure."}, "notes": ["In the calculated order, spins are opposed in all of the Cu–Cu pairs at 3.98 Å and in none at 4.28 Å. The real crystal's pattern can be another.", "The values leave out spin–orbit coupling.", "The remaining notes are on the crystal's structure and ground state.", "In our tests on five chlorides and bromides, the gap in r²SCAN with a U was up to 1.5 eV too narrow. We have tested no fluoride, whose gap may be several eV too narrow.", "r²SCAN+U can choose the wrong magnetic order, or give one to a crystal that really has none.", "Where Cu is beyond divalent, the gap and the moments can be false: r²SCAN with a U gave both to LaCuO₃, whose films are paramagnetic metals (Wang et al., arXiv:2504.07369, 2025).", "With a U, an order of the d orbitals can distort a crystal far more than it really does."], "structure": {"cell": {"a": 10.188, "b": 6.043, "c": 7.327, "beta": 92.11}, "sites": [["Tl", "2a", 0, 0, 0], ["Tl", "4c", 0.1682, 0.5248, 0.6734], ["Cu", "4c", 0.1614, 0.5105, 0.1612], ["Cd", "2b", 0, 0.0309, 0.5], ["F", "2a", 0, 0.4956, 0], ["F", "4c", 0.0782, 0.7731, 0.3248], ["F", "4c", 0.0872, 0.2883, 0.3161], ["F", "4c", 0.1806, 0.0143, 0.6805], ["F", "4c", 0.2376, 0.7193, 0.0031]], "relaxed_in": "r²SCAN+U (U = 3 eV on Cu)", "starting_structure": "a calculated one from the Alexandria database"}, "values": {"is_altermagnet": false, "largest_spin_moment_within_a_sphere_μB": 0.8, "best_other_order_less_best_altermagnet_meV_per_magnetic_atom": -4.3}, "ground_state": {"method": "r²SCAN+U", "program": "dft", "energy_above_hull_meV_per_atom": 9, "magnetic_order": "antiferromagnetic"}, "notes_on_the_results": {"notes": ["It isn't an altermagnet, since a translation takes one spin's atoms to the other's, which makes the two spins' bands the same at every k-point. Of the orders that were searched, the best altermagnet lies 4.3 meV per Cu higher. That compares the best order of each sort on the structure and k-points of the search's rougher runs, and so leaves out what each gains by relaxing.", "The remaining notes are on the crystal's structure and ground state.", "The crystal's relaxation began in space group P-3m1 with 15 atoms in the primitive cell, and didn't keep that symmetry."]}}